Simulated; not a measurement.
{"formula": "BaCu4S4", "space_group": "I4/m", "property": "relaxed structure and formation energy", "method": {"name": "r²SCAN", "program": "dft", "known_error": "On compounds other than oxides and halides in our tests, it missed measured formation enthalpies by 0.06 eV per atom and volumes by 1.6% on average. Its competing phases and elements may have used any of our builds. Put on one zero, their energies agreed within 0.13 meV per atom in nine of ten, but about one magnetic run in fifty ended in another state."}, "notes": ["A learned potential took the relaxation's first steps, and DFT finished it. No distortion of lower symmetry was looked for, except any that an order of spins or orbitals brings, so the crystal may be unstable against one.", "The hull is built from a list of measured and predicted phases of these elements, in the same method. Most of those were relaxed by a learned potential and then loosely by DFT, which in a few left the potential's cell as it was.", "In our tests the cohesive energies of 22 transition metals missed by 0.4 eV per atom on average, and a compound carries its elements' errors in proportion.", "The states at the Fermi level are averaged over about 0.1 eV.", "The formation energy is relative to bcc Ba, fcc Cu and orthorhombic S₈.", "Our list of phases has no other structure of this formula, so none was compared."], "values": {"formation_energy_eV_per_atom": -0.76, "energy_above_hull_meV_per_atom": 14, "cohesive_energy_eV_per_atom": 4.03, "band_gap_eV": 0.0, "states_at_fermi_level_per_eV_per_atom": 0.53, "unenhanced_sommerfeld_coefficient_mJ_per_K2_per_mol_of_atoms": 1.25, "density_g_per_cm3": 5.09, "volume_Å3_per_atom": 18.84, "magnetic_order": "none", "dimensions_of_bonding": 3, "is_polar": false, "nearest_neighbours_Å": {"Cu–S": 2.27, "Ba–S": 3.27}, "neighbours": {"Ba": "8 S at 3.27 Å [BaS₈ cube]", "Cu": "4 S (3 at 2.27 and 1 at 2.40 Å) and 2 Cu at 2.89 Å [CuS₄ tetrahedron, angles 104 to 115°]", "S": "4 Cu (3 at 2.27 and 1 at 2.40 Å) and 2 Ba at 3.27 Å"}, "shortest_distances_of_other_pairs_Å": {"Ba–Cu": 3.72, "Ba–Ba": 3.83}, "lowest_mixture_of_other_formulas": [{"formula": "BaCu3S3", "space_group": "Pm-3n", "share_of_atoms": 0.778, "formation_energy_eV_per_atom": -0.911, "structure_is_from": "Alexandria"}, {"formula": "CuS", "space_group": "R-3m", "share_of_atoms": 0.222, "formation_energy_eV_per_atom": -0.293, "structure_is_from": "our own calculations"}], "energy_above_that_mixture_meV_per_atom": 14}, "structure": {"cell": {"a": 9.415, "c": 3.827}, "sites": [["Ba", "2a", 0, 0, 0], ["Cu", "8h", 0.189, 0.3473, 0], ["S", "8h", 0.2308, 0.5843, 0]], "relaxed_in": "r²SCAN", "before_relaxation": {"source": "a calculated one from the Alexandria database", "space_group": "I4/m", "cell": {"a": 9.501, "c": 3.842}, "sites": [["Ba", "2a", 0, 0, 0], ["Cu", "8h", 0.1893, 0.3459, 0], ["S", "8h", 0.2311, 0.5831, 0]]}}, "notes_on_the_results": {"notes": ["Through its 8 S, Ba shares faces with 2 Ba, edges with 12 Cu, and corners with 8 Cu. Through its 4 S, Cu shares edges with 3 Ba and 2 Cu, and corners with 2 Ba and 8 Cu (Cu–S–Cu 112 to 163°).", "The CuS in the mixture lies 8 meV per atom below a measured form, which is in space group P6_3/mmc (COD 9009723).", "The relaxed crystal is itself among the listed phases, one from Alexandria.", "No lower state came from starting with parallel or opposed spins."]}, "run_times": {"relaxation_and_ground_state": ["The learned potential PET-MAD, first guess at the structure, which DFT may not use (9 atoms): 13 s on 4 vCPUs (AMD EPYC).", "r²SCAN single point, 10 runs: from 6 s (9 atoms, 180 k-points, light settings) to 22 s (18 atoms, 90 k-points, spin-polarised, light settings) on 4 vCPUs, summing to 2.4 min.", "r²SCAN single point (9 atoms, 180 k-points, spin-polarised, light settings): 3 s on one H100 GPU.", "r²SCAN single point (18 atoms, 96 k-points, spin-polarised, light settings): 14 s on 16 vCPUs (AMD EPYC).", "r²SCAN relaxation (9 atoms, 320 k-points, 5 steps): 26 s on 4 vCPUs (Intel Xeon Platinum 8259CL).", "r²SCAN single point with band energies (9 atoms, 320 k-points, bands at 195 k-points): 18 s on 4 vCPUs (AMD EPYC 9R45).", "Together these used 17 vCPU-minutes and 3 s of an H100."]}}